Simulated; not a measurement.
{"formula": "Sr2InPbP", "space_group": "P2_1/m", "property": "electric field gradients and quadrupole couplings", "method": {"name": "r²SCAN+rVV10", "program": "dft", "known_error": "In our tests on 74 crystals, 83 quadrupole couplings of various elements lay typically 10% from the measured ones, and within 25% four times in five, though small ones can be far off."}, "notes": ["The gradients are for atoms at rest. Vzz is the tensor's principal value of largest size. A coupling is the size of eQVzz/h, for the isotope's tabulated quadrupole moment Q (Stone, IAEA, INDC(NDS)-0833, 2021). A site's number counts its element's sites in the structure's order.", "Spin–orbit coupling is left out, which can move the gradients at and beside In and Pb. In our tests it moved some heavy elements' by next to nothing, and Bi's in Bi₂Se₃ by over half.", "We haven't compared a gradient at Pb with measurement, so the known error doesn't cover it."], "caution": "Some of these results are doubtful; see the notes after them.", "values": {"sites": {"Sr1": {"Vzz_1e21_V_per_m2": 5.91, "asymmetry": 0.27, "isotope": "87Sr", "quadrupole_coupling_size_MHz": 43.6, "highest_NQR_line_MHz": 7.23}, "Sr2": {"Vzz_1e21_V_per_m2": 2.25, "asymmetry": 0.41, "isotope": "87Sr", "quadrupole_coupling_size_MHz": 16.6, "highest_NQR_line_MHz": 2.73}, "In": {"Vzz_1e21_V_per_m2": 22.1, "asymmetry": 0.29, "Vzz_axis": "at 88° to its shortest bond (to P)", "isotope": "115In", "quadrupole_coupling_size_MHz": 413, "highest_NQR_line_MHz": 68.4}, "Pb": {"Vzz_1e21_V_per_m2": -20.5, "asymmetry": 0.04}, "P": {"Vzz_1e21_V_per_m2": 5.48, "asymmetry": 0.42}}}, "structure": {"cell": {"a": 7.858, "b": 4.608, "c": 9.348, "beta": 105.78}, "sites": [["Sr", "2e", 0.1694, 0.25, 0.3891], ["Sr", "2e", 0.2278, 0.25, 0.9781], ["In", "2e", 0.518, 0.25, 0.7191], ["Pb", "2e", 0.7024, 0.25, 0.3039], ["P", "2e", 0.8442, 0.25, 0.8257]], "relaxed_in": "r²SCAN+rVV10", "starting_structure": "a calculated one from the Alexandria database"}, "ground_state": {"method": "r²SCAN+rVV10", "program": "dft", "energy_above_hull_meV_per_atom": 52, "magnetic_order": "none"}, "notes_on_the_results": {"notes": ["By Löwdin's projections, In's p orbital along the axis of Vzz holds 0.59 electrons, and the two across it 0.69 each on average. These counts move charge from anions to cations, so they compare only between sites with like neighbours, and to about 0.03 electron. In our tests an imbalance of under 0.2 electron followed the gradient poorly.", "At Sr1, Sr2, Pb and P, a coarser mesh of k-points may change the gradient by up to a quarter, or by 0.04 × 10²¹ V/m² where it is small.", "The remaining notes are on the crystal's structure and ground state.", "The ground state's bands, in r²SCAN+rVV10, touch or overlap only slightly, and that functional can close a real gap."]}, "run_times": {"this_property": ["r²SCAN+rVV10 single point with electric field gradients, 2 runs (10 atoms): 29 s (576 k-points) and 85 s (1,232 k-points) on 16 vCPUs (Intel Xeon).", "r²SCAN+rVV10 single point (10 atoms, 280 k-points): 33 s on 16 vCPUs (Intel Xeon).", "Together these used 39 vCPU-minutes."]}}